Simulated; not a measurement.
{"formula": "La7MnCl12", "space_group": "R-3", "property": "band gap", "method": {"name": "HSE06, without phonons or spin–orbit coupling", "program": "dft", "known_error": "In our tests on 44 magnetic insulators of 3d metals, HSE06 missed the measured gap, mostly an edge of absorption, by 0.7 eV on average, and was usually too wide."}, "notes": ["Whether the gap is direct is judged in the zone of the magnetic cell, which is twice as large as the crystal's primitive cell and folds its bands.", "HSE06 can hold up moments and open a false gap in a compound that is really a metal, as many with one d electron or a mixed valence are.", "The remaining notes are on the crystal's structure and ground state.", "r²SCAN+rVV10 can choose the wrong magnetic order, or give one to a crystal that really has none."], "structure": {"cell": {"a": 14.817, "c": 10.129}, "sites": [["La", "3a", 0, 0, 0], ["La", "18f", 0.036, 0.1663, 0.3446], ["Mn", "3b", 0, 0, 0.5], ["Cl", "18f", 0.0233, 0.5746, 0.1635], ["Cl", "18f", 0.0405, 0.1756, 0.8432]], "relaxed_in": "r²SCAN+rVV10", "starting_structure": "a calculated one from the Alexandria database"}, "values": {"band_gap_eV": 0.52, "gap_type": "indirect, but nearly direct", "least_direct_gap_eV": 0.53, "sizes_of_the_largest_moments_within_atomic_spheres_μB": {"Mn": 1.04, "La": 0.15}}, "ground_state": {"method": "r²SCAN+rVV10", "program": "dft", "energy_above_hull_meV_per_atom": 95, "band_gap_eV": 0.34, "magnetic_order": "antiferromagnetic", "kind_of_order_is_decided_in_this_method": false}, "run_times": {"this_property": ["HSE06 single point with band energies (40 atoms, 4 k-points, bands at 5 k-points, spin-polarised): 79 s on 32 vCPUs (AMD EPYC).", "PBEsol+U single point, 4 runs (40 atoms, 4 k-points, spin-polarised): 16 to 38 s each on 4 vCPUs, summing to 1.9 min.", "PBEsol+U search for the lowest filling of the orbitals (40 atoms, 4 k-points, spin-polarised, light settings): 2.0 min on 4 vCPUs (AMD EPYC).", "HSE06 single point (40 atoms, 4 k-points, spin-polarised): 23 s on 32 vCPUs (AMD EPYC).", "Together these used 70 vCPU-minutes."]}}